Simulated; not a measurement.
{"formula": "Al4C2SeS", "space_group": "I-4", "property": "point defect", "of": {"defect": "Ho on Al's site"}, "method": {"name": "HSE06 supercell at one k-point, with the atoms held where r²SCAN left them after a search in PBEsol, and corrected for its size, with the 4f electrons of Ho held in the core, as many as Ho³⁺ has", "program": "VASP 6.6.1, with our DFT code for the band gap and the permittivities, and pydefect 0.10.1 for the correction", "known_error": "This sort of defect wasn't checked systematically, but donors' levels deeper than 0.1 eV were 0.3 eV from measured ones on average, and anion vacancies' 0.5 eV; any level at which the 4f shell of Ho gains or loses an electron is missing, and so is any charge that needs one."}, "notes": ["Charges from +2 to −2 were calculated, in a supercell of 64 atoms whose images lie 10.2 Å apart. There, at one mean-value k-point, away from Γ, VASP relaxed 15 defect structures with PBEsol, and then, with r²SCAN, the best at each charge that the defect held. A relaxation stops, often at its first step in the second functional, once it is predicted to gain under 4 meV more in the first or 8 meV in the second, and that gain is counted. One that runs out of steps may have up to 50 meV left. The size correction (after Kumagai and Oba) uses a static permittivity of 9.1 to 10.9 by axis.", "The 4f electrons of Ho are held in the core, so any band edge, level or trapping that they would bring is left out.", "An electron that might trap itself beside it wasn't sought. Only the nearest neighbours are listed, so longer bonds may be left out.", "The remaining notes are on the crystal's structure and ground state.", "The gap in r²SCAN is typically 20 to 30% too narrow, by our tests."], "structure": {"cell": {"a": 5.099, "c": 9.741}, "sites": [["Al", "8g", 0.1685, 0.2448, 0.1273], ["C", "2a", 0, 0, 0], ["C", "2c", 0, 0.5, 0.25], ["Se", "2b", 0, 0, 0.5], ["S", "2d", 0, 0.5, 0.75]], "relaxed_in": "r²SCAN", "starting_structure": "a calculated one from the Open Quantum Materials Database"}, "values": {"host_band_gap_eV": 2.29, "stable_charges": [1, 0], "transition_levels": [{"charges": "+1/0", "above_valence_band_eV": 0.63, "below_conduction_band_eV": 1.65}]}, "ground_state": {"method": "r²SCAN", "program": "our DFT code", "energy_above_hull_meV_per_atom": 8, "magnetic_order": "none"}, "notes_on_the_results": {"notes": ["VASP then ran HSE06 on four of the defect's structures and on the perfect cell, with the atoms held. Those are the states that were stable in r²SCAN or might become so, and the hybrid hasn't tested any other charge. The valence-band top is the perfect cell's highest level, moved by r²SCAN's step from its k-point to the true top, and the gap of 2.3 eV is HSE06's by our DFT code.", "As the Fermi level rises through the gap, the defect's charge goes from +1 to 0. (+1/0) lies 0.63 eV above the valence-band top and 1.65 eV below the conduction-band bottom. No negative state was found to be stable in the gap.", "Counting from the valence-band top, the study from r²SCAN's energies, in the same gap, has (+2/+1) at 0.18 eV; (+1/0) at 0.84 eV.", "At a charge of 0, it has 2 C at 2.25 Å, 1 S at 2.58 Å and 1 Se at 2.69 Å, where Al had 2 C at 1.96 Å, 1 S at 2.42 Å and 1 Se at 2.47 Å. At a charge of +1, with one unpaired electron and 83% of the atoms' spin on one Ho and two C, it has 2 C at 2.23 Å, 1 S at 2.63 Å and 1 Se at 2.72 Å, where Al had 2 C at 1.96 Å, 1 S at 2.42 Å and 1 Se at 2.47 Å."]}, "run_times": {"this_property": ["Our DFT code, r²SCAN single point (8 atoms, 75 k-points): 5 s on 4 vCPUs (AMD EPYC).", "Our DFT code, HSE06 single point with band energies (8 atoms, 75 k-points, bands at 2 k-points): 40 s on 16 vCPUs (AMD EPYC).", "Our DFT code, r²SCAN single point with band energies (8 atoms, 128 k-points, bands at 4 k-points): 7 s on 4 vCPUs (AMD EPYC).", "Our DFT code, r²SCAN DFPT Γ-point phonons, permittivity and Born charges with their ground state (8 atoms, 128 k-points, further k-points of its own for the field's response): 23 s on 16 vCPUs (AMD EPYC).", "pydefect, finite-size charge corrections, 22 runs: 2 to 6 s each on 4 vCPUs, summing to 57 s.", "Its runs, timed or not, include those on the perfect crystal, and the semilocal search for the defect's structures."]}}